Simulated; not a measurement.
{"formula": "NaMnBrF2", "space_group": "P2_1/m", "property": "effective masses", "method": {"name": "r²SCAN+U without spin–orbit coupling or phonons, as the bare bands' conductivity masses, averaged over each edge's carriers at 300 K", "program": "The DFT code and BoltzTraP2 26.3.1"}, "notes": ["A carrier's mass is the harmonic mean over directions.", "The distance to the next band is the least at one k-point, among the states within 0.1 eV of the edge.", "The masses are averaged over magnetic domains.", "The moments are held in their order, which a real crystal may have lost at 300 K. Another order, even of nearly the same energy, can halve or double a heavy mass.", "These masses can depend strongly on the U, and with the same U two codes differed by a quarter in one of our tests. Real carriers in such a crystal may hop as small polarons, which are left out.", "The remaining notes are on the crystal's structure and ground state.", "In our tests on five chlorides and bromides, the gap in r²SCAN with a U was up to 1.5 eV too narrow. We have tested no fluoride, whose gap may be several eV too narrow.", "r²SCAN+U can choose the wrong magnetic order, or give one to a crystal that really has none."], "caution": "Some of these results are doubtful; see the notes after them.", "structure": {"cell": {"a": 6.163, "b": 3.986, "c": 7.491, "beta": 103.89}, "sites": [["Na", "2e", 0.1801, 0.25, 0.4176], ["Mn", "2e", 0.1673, 0.25, 0.9036], ["Br", "2e", 0.5324, 0.25, 0.7868], ["F", "2e", 0.9772, 0.25, 0.1077], ["F", "2e", 0.9887, 0.25, 0.6385]], "relaxed_in": "r²SCAN+U (U = 1.7 eV on Mn)", "starting_structure": "a calculated one from the Alexandria database"}, "values": {"electron_mass_mₑ": 0.43, "electron_masses_by_direction_mₑ": {"along b": 0.41, "at 4° from [10−1]": 0.43, "at 16° from [101]": 0.44}, "electron_density_of_states_mass_mₑ": 0.42, "effective_density_of_conduction_states_at_300_K_per_cm3": 6.9e+18, "distance_to_the_next_conduction_band_of_its_spin_eV": 1.17, "hole_mass_mₑ": 16, "hole_masses_by_direction_mₑ": {"along b": 10, "at 3° from the normal to the ab plane": 17, "at 3° from a": 30}, "hole_density_of_states_mass_mₑ": 14, "effective_density_of_valence_states_at_300_K_per_cm3": 1.4e+21, "distance_to_the_next_valence_band_of_its_spin_eV": 0.0}, "ground_state": {"method": "r²SCAN+U", "program": "dft", "energy_above_hull_meV_per_atom": 55, "magnetic_order": "antiferromagnetic"}, "notes_on_the_results": {"notes": ["The magnetic cell is twice as large as the crystal's primitive cell. That folds the bands, so the next band can be the same one, brought from another wavevector."], "on_the_method": {"known_error": "We have no test on magnets or on bands as narrow as its holes', whose masses depend strongly on the functional and the U, and whose real carriers often hop as small polarons."}}, "run_times": {"this_property": ["r²SCAN+U single point with band energies, 6 runs (20 atoms, 120 k-points, spin-polarised): from 20 s (bands at 1 k-point) to 2.0 min (bands at 320 k-points) on 16 vCPUs, summing to 6.0 min.", "BoltzTraP2, band interpolation and Boltzmann transport (20 atoms, 12 bands, 603 irreducible k-points): 10 s on 4 vCPUs (AMD EPYC).", "Together these used 97 vCPU-minutes."]}}